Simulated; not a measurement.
{"formula": "ScHf3Fe8", "space_group": "R3m", "property": "plasma frequency and Fermi velocity", "method": {"name": "r²SCAN", "program": "The DFT code and BoltzTraP2 26.3.1", "known_error": "In our tests on 28 metals, its plasma frequencies missed the measured ones by 13% in the median and were mostly too high, most of all in the magnets Fe and FeSn, at 1.7 and 2.6 times the measured."}, "notes": ["BoltzTraP2 interpolated the bands from 826 irreducible k-points. The sums over the Fermi surface are at 300 K, without spin–orbit coupling. The plasma frequency is Drude's, unscreened. All electrons are taken to have one mean free path λ, which isn't calculated. Correlations that make electrons heavier are left out.", "These are the figures of the magnetic order that is given, and can change much with that order.", "The remaining notes are on the crystal's structure and ground state.", "r²SCAN can give a metal moments that are too large, or that the real one lacks, and can choose the wrong order."], "structure": {"cell": {"a": 4.973, "c": 24.357}, "sites": [["Sc", "3a", 0, 0, 0], ["Hf", "3a", 0, 0, 0.1244], ["Hf", "3a", 0, 0, 0.5002], ["Hf", "3a", 0, 0, 0.6258], ["Fe", "3a", 0, 0, 0.3127], ["Fe", "3a", 0, 0, 0.8126], ["Fe", "9b", 0.1663, 0.8337, 0.3963], ["Fe", "9b", 0.1669, 0.8331, 0.8957]], "relaxed_in": "r²SCAN", "starting_structure": "a calculated one from the Alexandria database"}, "values": {"plasma_frequency_eV": 3.17, "rms_fermi_velocity_1e5_m_per_s": 3.31, "resistivity_times_mean_free_path_1e-16_ohm_m2": 17.4, "lowest_plasma_frequency_eV": 3.07, "highest_plasma_frequency_eV": 3.22, "resistivity_times_mean_free_path_along_best_axis_1e-16_ohm_m2": 17.0, "resistivity_times_mean_free_path_along_worst_axis_1e-16_ohm_m2": 18.4, "spin_polarisation_of_current_percent": 8}, "ground_state": {"method": "r²SCAN", "program": "dft", "energy_above_hull_meV_per_atom": 0, "magnetic_order": "ferrimagnetic"}, "notes_on_the_results": {"notes": ["The plasma frequency is 3.22 eV in the ab plane and 3.07 along c, with a root mean square of 3.17.", "The resistivity times λ is 17.0 × 10⁻¹⁶ Ω m² in the ab plane and 18.4 along c, with a harmonic mean of 17.4.", "The mean plasma frequency is 2.33 eV for the majority spin and 2.15 eV for the minority spin, which add in squares. In these sums the two spins have 0.28 and 0.24 states per eV and atom, with root-mean-square velocities of 3.31 and 3.30 × 10⁵ m/s. With one relaxation time, the current's spin polarisation is 8%, in favour of the majority spin."]}, "run_times": {"this_property": ["r²SCAN single point with band energies, 8 runs (12 atoms, 500 k-points, spin-polarised): from 32 s (bands at 58 k-points) to 94 s (bands at 320 k-points) on 16 vCPUs (AMD EPYC), summing to 9.7 min.", "BoltzTraP2, band interpolation and Boltzmann transport, 4 runs (12 atoms, 13 bands): from 5 s (58 irreducible k-points) to 11 s (826 irreducible k-points) on 4 vCPUs (AMD EPYC), summing to 28 s.", "Together these used 2.6 vCPU-hours."]}}